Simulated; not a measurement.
{"formula": "TiIr2Al8", "space_group": "Immm", "property": "plasma frequency and Fermi velocity", "method": {"name": "r²SCAN", "program": "The DFT code and BoltzTraP2 26.3.1", "known_error": "In our tests on 28 metals, its plasma frequencies missed the measured ones by 13% in the median and were mostly too high, most of all in the magnets Fe and FeSn, at 1.7 and 2.6 times the measured."}, "notes": ["BoltzTraP2 interpolated the bands from 1319 irreducible k-points. The sums over the Fermi surface are at 300 K, without spin–orbit coupling. The plasma frequency is Drude's, unscreened. All electrons are taken to have one mean free path λ, which isn't calculated. Correlations that make electrons heavier are left out."], "values": {"plasma_frequency_eV": 3.32, "rms_fermi_velocity_1e5_m_per_s": 4.96, "resistivity_times_mean_free_path_1e-16_ohm_m2": 24.0, "lowest_plasma_frequency_eV": 2.15, "highest_plasma_frequency_eV": 4.89, "resistivity_times_mean_free_path_along_best_axis_1e-16_ohm_m2": 12.2, "resistivity_times_mean_free_path_along_worst_axis_1e-16_ohm_m2": 46.7}, "structure": {"cell": {"a": 3.929, "b": 7.545, "c": 11.377}, "sites": [["Ti", "2a", 0, 0, 0], ["Ir", "4i", 0, 0, 0.3007], ["Al", "4h", 0, 0.1906, 0.5], ["Al", "4j", 0.5, 0, 0.1572], ["Al", "8l", 0, 0.2754, 0.1595]], "relaxed_in": "r²SCAN", "starting_structure": "a calculated one from the Alexandria database"}, "ground_state": {"method": "r²SCAN", "program": "dft", "energy_above_hull_meV_per_atom": 24, "magnetic_order": "none"}, "notes_on_the_results": {"notes": ["The plasma frequency is 4.89 eV along a, 2.16 along b and 2.15 along c, with a root mean square of 3.32. On their own k-mesh, these sums have 0.26 states per eV and atom at the Fermi level.", "The resistivity times λ is 12.2 × 10⁻¹⁶ Ω m² along a, 46.1 along b and 46.7 along c, with a harmonic mean of 24.0."]}, "run_times": {"this_property": ["r²SCAN single point with band energies, 7 runs (11 atoms, 288 k-points): from 5 s (bands at 78 k-points) to 23 s (bands at 1,319 k-points) on 16 vCPUs (AMD EPYC), summing to 92 s.", "BoltzTraP2, band interpolation and Boltzmann transport, 4 runs (11 atoms, 5 bands): from 3 s (78 irreducible k-points) to 9 s (1,319 irreducible k-points) on 4 vCPUs (Intel Xeon), summing to 21 s.", "Together these used 26 vCPU-minutes."]}}